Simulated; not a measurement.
{"formula": "MgSn(BO3)2", "space_group": "R-3", "property": "Seebeck coefficient against doping and temperature", "of": {"carriers": "electrons"}, "method": {"name": "Boltzmann equation at a constant relaxation time, on r²SCAN's bands with spin–orbit coupling", "program": "The DFT code and BoltzTraP2 26.3.1"}, "notes": ["BoltzTraP2 interpolated the bands from 343 k-points that symmetry leaves distinct, and misses further points near the edges by about 1 meV.", "Each mass is that of one parabolic band with as many electrons and the same conductivity or Seebeck coefficient.", "The values without an axis are for grains of all orientations side by side.", "While one sign of carrier conducts, the coefficient depends on how the relaxation time changes with energy, and not on its length. The second set of values has scattering in proportion to the density of states, which in doped crystals missed measurements by more, nearly always falling short, and sometimes had the wrong sign.", "The highest power factor is sought among the dopings of 10¹⁷ to 10²¹ per cm³ that give the coefficient the carriers' own sign, and leave the Fermi level within 0.5 eV of the gap.", "Doping only moves the Fermi level in the static crystal's bands, which is crude at 10²¹ per cm³. Phonon drag and polarons are left out, and whether the crystal can be so doped or so heated isn't calculated.", "The remaining notes are on the crystal's structure and ground state.", "The gap in r²SCAN is typically 20 to 30% too narrow, by our tests."], "caution": "Some of these results are doubtful; see the notes after them.", "values": {"net_doping_per_cm3": [1e+18, 1e+19, 1e+20, 1e+21], "seebeck_coefficient_microvolt_per_K": {"300 K": [-456, -262, -99, -29], "600 K": [-550, -353, -170, -56], "900 K": [-608, -411, -221, -81]}, "seebeck_coefficient_with_scattering_by_density_of_states_microvolt_per_K": {"300 K": [-402, -212, -64, -2], "600 K": [-493, -297, -119, -16], "900 K": [-545, -348, -160, -31]}, "seebeck_coefficient_by_axis_microvolt_per_K": {"a": {"300 K": [-457, -263, -101, -32], "600 K": [-552, -355, -173, -60], "900 K": [-612, -414, -225, -85]}, "c": {"300 K": [-452, -258, -94, -10], "600 K": [-539, -342, -157, -24], "900 K": [-588, -390, -199, -41]}}, "conductivity_over_relaxation_time_1e18_per_ohm_m_s": {"300 K": [0.039, 0.39, 3.7, 28], "600 K": [0.037, 0.36, 3.5, 27], "900 K": [0.034, 0.34, 3.3, 26]}, "conductivity_over_relaxation_time_by_axis_1e18_per_ohm_m_s": {"a": {"300 K": [0.048, 0.48, 4.6, 37], "600 K": [0.046, 0.46, 4.4, 36], "900 K": [0.043, 0.43, 4.2, 35]}, "c": {"300 K": [0.02, 0.2, 1.8, 9.4], "600 K": [0.018, 0.18, 1.7, 8.8], "900 K": [0.016, 0.16, 1.5, 8.1]}}, "fermi_level_above_the_conduction_band_bottom_eV": {"300 K": [-0.07, -0.01, 0.1, 0.39], "600 K": [-0.2, -0.08, 0.07, 0.38], "900 K": [-0.35, -0.17, 0.03, 0.36]}, "conductivity_mass_in_electron_masses": {"300 K": [0.72, 0.73, 0.76, 1.0], "600 K": [0.77, 0.77, 0.8, 1.0], "900 K": [0.83, 0.83, 0.85, 1.1]}, "seebeck_mass_in_electron_masses": {"300 K": [0.75, 0.75, 0.77, 0.98], "600 K": [0.77, 0.78, 0.8, 0.95], "900 K": [0.81, 0.81, 0.83, 0.94]}, "highest_power_factor_over_relaxation_time_1e10_W_per_m_K2_s": {"300 K": 3.8, "600 K": 11, "900 K": 19}, "doping_at_that_power_factor_per_cm3": {"300 K": 6e+19, "600 K": 2e+20, "900 K": 4e+20}, "seebeck_coefficient_at_that_power_factor_microvolt_per_K": {"300 K": -131, "600 K": -130, "900 K": -132}, "gap_of_these_bands_eV": 4.68}, "structure": {"cell": {"a": 4.715, "c": 14.937}, "sites": [["Mg", "3a", 0, 0, 0], ["Sn", "3b", 0, 0, 0.5], ["B", "6c", 0, 0, 0.248], ["O", "18f", 0.0024, 0.2932, 0.2485]], "relaxed_in": "r²SCAN", "starting_structure": "a calculated one from the Materials Project"}, "ground_state": {"method": "r²SCAN", "program": "dft", "energy_above_hull_meV_per_atom": 0, "magnetic_order": "none"}, "notes_on_the_results": {"notes": ["The bands have a gap of 4.68 eV, against a gap of 4.68 eV without spin–orbit coupling.", "Within 0.3 eV of their bottom, the conduction bands have minima at Γ (one valley)."], "on_the_method": {"known_error": "In our only tests with gaps over 1 eV in r²SCAN, on three oxides and TiCoSb, whose gaps reach 2.2 eV, it fell short of all 14 measured coefficients, typically by a third."}}, "run_times": {"this_property": ["r²SCAN+SOC single point with band energies, 2 runs (10 atoms, 100 k-points): 8 s (bands at 78 k-points) and 16 s (bands at 297 k-points) on 16 vCPUs (AMD EPYC).", "r²SCAN+SOC single point with band energies (10 atoms, 100 k-points, bands at 8 k-points): 11 s on 4 vCPUs (AMD EPYC).", "BoltzTraP2, band interpolation and Boltzmann transport (10 atoms, 6 bands, 343 irreducible k-points): 13 s on 4 vCPUs (Intel Xeon).", "BoltzTraP2, band interpolation and search for valleys (10 atoms, 6 bands, 343 irreducible k-points): 7 s on 4 vCPUs (Intel Xeon).", "Together these used 8.5 vCPU-minutes."]}}